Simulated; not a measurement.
{"formula": "La2Ni2GaAl", "space_group": "Pm", "property": "relaxed structure and formation energy", "method": {"name": "r²SCAN", "program": "dft", "known_error": "On alloys and other crystals with few anions or none in our tests, it missed measured formation enthalpies by 0.05 eV per atom and volumes by 1.5% on average. Its competing phases and elements may have used any of our builds. Put on one zero, their energies agreed within 0.13 meV per atom in nine of ten, but about one magnetic run in fifty ended in another state."}, "notes": ["A learned potential took the relaxation's first steps, and DFT finished it. No distortion of lower symmetry was looked for, except any that an order of spins or orbitals brings, so the crystal may be unstable against one.", "The hull is built from a list of measured and predicted phases of these elements, in the same method. Most of those were relaxed by a learned potential and then loosely by DFT, which in a few left the potential's cell as it was.", "In our tests the cohesive energies of 22 transition metals missed by 0.4 eV per atom on average, and a compound carries its elements' errors in proportion.", "The states at the Fermi level are averaged over about 0.1 eV.", "A label such as La1 counts that element's sites, in the structure's order.", "Our list of phases has no other structure of this formula, so none was compared."], "structure": {"cell": {"a": 7.082, "b": 4.1, "c": 12.306, "beta": 89.92}, "sites": [["La", "1a", 0, 0, 0], ["La", "1a", 0.0051, 0, 0.4203], ["La", "1a", 0.1425, 0, 0.7072], ["La", "1a", 0.4987, 0, 0.9164], ["La", "1a", 0.5114, 0, 0.4994], ["La", "1a", 0.6446, 0, 0.2068], ["Ni", "1a", 0.2234, 0, 0.2102], ["Ni", "1a", 0.7223, 0, 0.7101], ["Ni", "1b", 0.2045, 0.5, 0.8795], ["Ni", "1b", 0.2222, 0.5, 0.5378], ["Ni", "1b", 0.704, 0.5, 0.0356], ["Ni", "1b", 0.7137, 0.5, 0.3725], ["Ga", "1b", 0.4961, 0.5, 0.7067], ["Ga", "1b", 0.8341, 0.5, 0.5969], ["Ga", "1b", 0.998, 0.5, 0.2119], ["Al", "1b", 0.3261, 0.5, 0.0983], ["Al", "1b", 0.3322, 0.5, 0.3213], ["Al", "1b", 0.8269, 0.5, 0.8186]], "relaxed_in": "r²SCAN", "before_relaxation": {"source": "a guess, made by putting other elements into another crystal's structure, and relaxing or resizing it with learned potentials", "space_group": "Pm", "cell": {"a": 7.167, "b": 4.021, "c": 12.398, "beta": 90.04}, "sites": [["La", "1a", 0, 0, 0], ["La", "1a", 0.0074, 0, 0.4197], ["La", "1a", 0.1425, 0, 0.7071], ["La", "1a", 0.4997, 0, 0.9151], ["La", "1a", 0.5137, 0, 0.4983], ["La", "1a", 0.6443, 0, 0.2061], ["Ni", "1a", 0.2232, 0, 0.209], ["Ni", "1a", 0.7217, 0, 0.708], ["Ni", "1b", 0.199, 0.5, 0.8801], ["Ni", "1b", 0.2251, 0.5, 0.536], ["Ni", "1b", 0.7, 0.5, 0.0334], ["Ni", "1b", 0.7138, 0.5, 0.3698], ["Ga", "1b", 0.4967, 0.5, 0.7052], ["Ga", "1b", 0.8351, 0.5, 0.5962], ["Ga", "1b", 0.9996, 0.5, 0.2118], ["Al", "1b", 0.3265, 0.5, 0.098], ["Al", "1b", 0.3327, 0.5, 0.3201], ["Al", "1b", 0.8276, 0.5, 0.8174]]}}, "values": {"formation_energy_eV_per_atom": -0.526, "energy_above_hull_meV_per_atom": 47, "cohesive_energy_eV_per_atom": 4.46, "band_gap_eV": 0.0, "states_at_fermi_level_per_eV_per_atom": 0.75, "unenhanced_sommerfeld_coefficient_mJ_per_K2_per_mol_of_atoms": 1.78, "density_g_per_cm3": 6.86, "volume_Å3_per_atom": 19.85, "magnetic_order": "none", "dimensions_of_bonding": 3, "is_polar": true, "nearest_neighbours_Å": {"Ni–Al": 2.56, "Ni–Ga": 2.6, "La–Ni": 2.91}, "neighbours": {"La1, La4 and La6": "5 Ni at 2.91 to 3.03 Å, 4 Al at 3.27 to 3.33 Å, 2 Ga at 3.24 to 3.32 Å and 4 La at 3.58 to 3.74 Å", "La2 and La3": "5 Ni at 2.94 to 3.01 Å, 4 Ga at 3.22 to 3.29 Å, 2 Al at 3.32 to 3.33 Å and 4 La at 3.61 to 3.74 Å", "La5": "5 Ni (2 at 2.94, 2 at 2.95 and 1 at 2.99 Å), 2 Al at 3.26 Å, 4 Ga (2 at 3.27 and 2 at 3.30 Å) and 4 La (1 at 3.63, 1 at 3.65 and 2 at 3.72 Å)", "Ni1": "4 Al (2 at 2.57 and 2 at 2.58 Å), 2 Ga at 2.60 Å and 3 La (1 at 2.98, 1 at 3.01 and 1 at 3.03 Å)", "Ni2": "2 Al at 2.56 Å, 4 Ga at 2.60 Å and 3 La (1 at 2.98 and 2 at 2.99 Å)", "Ni3 and Ni5": "2 Al at 2.78 to 2.83 Å, 6 La at 2.91 to 2.98 Å and 1 Ga at 2.96 to 3.01 Å", "Ni4 and Ni6": "1 Al at 2.77 to 2.78 Å, 2 Ga at 2.82 to 2.89 Å and 6 La at 2.93 to 2.98 Å", "Ga1 and Ga2": "4 Ni at 2.60 to 2.96 Å, 1 Al at 2.72 to 2.73 Å, 1 Ga at 2.75 Å and 6 La at 3.22 to 3.30 Å", "Ga3": "4 Ni (2 at 2.60, 1 at 2.82 and 1 at 3.01 Å), 2 Al at 2.71 and 2.72 Å and 6 La (2 at 3.24, 2 at 3.28 and 2 at 3.32 Å)", "Al1 and Al2": "4 Ni at 2.57 to 2.83 Å, 1 Ga at 2.71 to 2.72 Å, 1 Al at 2.75 Å and 6 La at 3.26 to 3.33 Å", "Al3": "4 Ni (2 at 2.56, 1 at 2.78 and 1 at 2.81 Å), 2 Ga at 2.72 and 2.73 Å and 6 La (2 at 3.27, 2 at 3.32 and 2 at 3.33 Å)"}, "lowest_mixture_of_other_formulas": [{"formula": "LaNiAl", "space_group": "C2/m", "share_of_atoms": 0.5, "formation_energy_eV_per_atom": -0.532, "structure_is_from": "OQMD"}, {"formula": "LaNiGa", "space_group": "P2_1/c", "share_of_atoms": 0.5, "formation_energy_eV_per_atom": -0.615, "structure_is_from": "the Materials Project"}], "energy_above_that_mixture_meV_per_atom": 47}, "notes_on_the_results": {"notes": ["The formation energy is relative to double hcp La, ferromagnetic fcc Ni, α-Ga and fcc Al.", "The relaxed crystal is itself among the listed phases, one built by analogy with a form of Ce₂Ni₂GaAl.", "No lower state came from starting with parallel or opposed spins."]}, "run_times": {"relaxation_and_ground_state": ["The learned potential PET-OMat, first guess at the structure, which DFT may not use (18 atoms): 22 s on 4 vCPUs (AMD EPYC).", "r²SCAN single point (18 atoms, 24 k-points, spin-polarised): 48 s on 4 vCPUs (Intel Xeon).", "r²SCAN single point, 21 runs: from 11 s (18 atoms, 96 k-points, light settings) to 75 s (36 atoms, 48 k-points, spin-polarised, light settings) on 16 vCPUs, summing to 12 min.", "r²SCAN relaxation (18 atoms, 135 k-points, 5 steps): 38 s on 16 vCPUs (AMD EPYC).", "r²SCAN single point with band energies (18 atoms, 120 k-points, bands at 182 k-points): 59 s on 16 vCPUs (AMD EPYC).", "Together these used 3.8 vCPU-hours."]}}